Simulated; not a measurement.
{"formula": "CdSO4", "space_group": "Pmn2_1", "property": "relaxed structure and ground state", "method": {"name": "PBE", "program": "dft", "in_general": "The crystal is relaxed with density functional theory in a plane-wave PAW code, using PBE, a GGA functional, with spin. DFT starts from a learned potential's guess (PET-MAD or PET-OMat) where that lies near the starting structure, and from the starting structure too where the guess goes far. A few collinear magnetic orders are tried wherever a moment survives, and the relaxation keeps the starting symmetry unless such an order lowers it. All this is at 0 K, for perfectly ordered crystals, without zero-point energy, spin–orbit coupling, a Hubbard U or long-range dispersion forces.", "caveats": ["This is the usual orthorhombic CdSO₄. We have no sound structure of the trigonal form that has also been reported."]}, "values": {"volume_Å3_per_atom": 13.07, "density_g_per_cm3": 4.42, "formation_energy_eV_per_atom": -1.336, "band_gap_eV": 3.07, "least_direct_gap_eV": 3.24, "magnetic_order": "none"}, "structure": {"cell": {"a": 6.57, "b": 4.871, "c": 4.899}, "sites": [["Cd", "2a", 0, 0.1256, 0], ["S", "2a", 0, 0.673, 0.4591], ["O", "2a", 0, 0.3759, 0.3937], ["O", "2a", 0, 0.7058, 0.7609], ["O", "4b", 0.1815, 0.8145, 0.3314]], "relaxed_in": "PBE", "starting_structure": "a measured one from the Crystallography Open Database", "before_relaxation": {"space_group": "Pmn2_1", "cell": {"a": 6.558, "b": 4.698, "c": 4.719}, "sites": [["Cd", "2a", 0, 0.1416, 0], ["S", "2a", 0, 0.6657, 0.4806], ["O", "2a", 0, 0.36, 0.4203], ["O", "2a", 0, 0.7009, 0.7921], ["O", "4b", 0.1798, 0.8052, 0.3513]]}}, "measured": ["Measured at an unlisted temperature: a = 6.558 Å, b = 4.698 Å and c = 4.719 Å (Zeitschrift für Kristallographie 153, 121, 1980; COD 8103529). The relaxed volume is 7.8% larger. In the measured cell, the relaxed fractional coordinates put every atom within 0.12 Å of its measured place."], "notes_on_the_results": {"notes": ["Relaxed CdSO₄: space group Pmn2_1, 12 atoms in the primitive cell, 13.07 Å³ per atom, 4.42 g/cm³", "Neighbours: Cd has 6 O at 2.27 to 2.52 Å. S has 4 O (1 at 1.48, 1 at 1.49 and 2 at 1.51 Å). O1 has 1 S at 1.48 Å and 1 Cd at 2.28 Å (S–O–Cd 135°). O2 has 1 S at 1.49 Å and 1 Cd at 2.36 Å (S–O–Cd 126°). O3 has 1 S at 1.51 Å and 2 Cd at 2.27 and 2.52 Å.", "Formation energy: −1.336 eV per atom, from hcp Cd (space group P6_3/mmc), orthorhombic S₈ (space group Fddd) and O₂ molecules.", "Magnetism: no moments survive from a start with parallel spins.", "Band gap (PBE): 3.07 eV, indirect, from the zone-boundary point k = (0, 0.5, 0) to Γ. The least direct gap is 3.24 eV, at Γ. Here k is in the reciprocal axes of the conventional cell."]}, "run_times": {"this_calculation": ["PBE single point, 2 runs (12 atoms): 11 s (72 k-points, spin-polarised) and 11 s (240 k-points) on 4 vCPUs (AMD EPYC).", "PBE relaxation (12 atoms, 72 k-points, 9 steps): 15 s on 4 vCPUs (AMD EPYC).", "PBE single point with band energies, 2 runs (12 atoms, 72 k-points): 6 s (bands at 15 k-points) and 12 s (bands at 103 k-points) on 4 vCPUs (AMD EPYC).", "Together these used 3.7 vCPU-minutes."]}}